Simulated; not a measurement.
{"material": "amorphous Ta₇₆Ti₁₄Si₁₀ oxide", "nominal_atomic_percent": {"O": 70.41, "Si": 2.96, "Ta": 22.49, "Ti": 4.14}, "how_its_cells_were_made": "The learned potential PET-MAD-S 1.6 cooled 6 melts of about 98 atoms (starting temperature 4300 to 4400 K) at 94 to 97 K/ps, with its pressure corrected to DFT's, to 45% of their starting temperature, and then to 300 K in a few ps. VASP, in r²SCAN+rVV10 without spin, then relaxed each glass's atoms and volume at 0 K. Springs kept the hot anions from pairing. So fast a quench leaves more disorder than a real glass has, and the composition may really crystallise or unmix.", "cell": "Number 6 of 6. One cell's values scatter about the glass's.", "atoms_in_the_cell": {"O": 69, "Si": 3, "Ta": 22, "Ti": 4}, "structure": {"method": "A learned potential's quench, last relaxed in r²SCAN+rVV10 by our DFT code.", "cubic_cell_side_angstrom": 11.133, "positions_angstrom": {"O": [[2.54, 6.95, 8.91], [4.11, 4.19, 6.41], [10.33, 1.87, 8.65], [4.86, 6.73, 7.33], [8.34, 0.37, 7.88], [1.54, 7.06, 2.84], [3.18, 0.57, 5.51], [5.6, 1.28, 10.37], [10.32, 6.2, 3.31], [9.58, 6.44, 6.38], [8.15, 8.6, 7.17], [6.85, 1.18, 1.88], [0.58, 11.12, 2.68], [4.88, 10.85, 3.98], [1.75, 6.1, 6.45], [6.89, 9.67, 3.63], [4.73, 5.18, 9.71], [0.73, 4.23, 4.46], [2.99, 0.29, 10.88], [3.99, 7.08, 0.18], [6.08, 4.74, 4.11], [3.2, 8.62, 4.66], [6.11, 7.59, 9.99], [4.05, 0.83, 8.29], [1.8, 2.84, 7.07], [8.32, 1.65, 4.24], [0.59, 5.31, 8.73], [10.25, 8.48, 1.92], [3.28, 0.88, 2.66], [2.37, 9.38, 1.31], [1.22, 9.25, 10.01], [7.84, 7.06, 3.25], [6.95, 5.19, 6.66], [5.3, 9.97, 0.34], [5.55, 9.39, 6.16], [6.08, 10.22, 8.81], [10.39, 9.97, 7.01], [8.34, 1.31, 10.44], [10.59, 3.89, 6.89], [10.45, 0.98, 5.34], [0.21, 4.7, 1.57], [9.0, 4.34, 4.81], [7.56, 8.61, 1.16], [8.88, 5.15, 8.7], [10.09, 10.6, 9.64], [2.88, 4.45, 0.89], [6.05, 6.04, 1.32], [3.07, 2.69, 4.37], [7.68, 3.83, 10.87], [8.89, 10.8, 2.72], [5.55, 7.16, 4.87], [0.24, 7.85, 7.91], [5.45, 3.44, 0.82], [8.21, 2.83, 6.85], [9.25, 8.91, 4.62], [8.51, 4.45, 2.24], [7.21, 0.18, 5.74], [10.39, 2.47, 2.71], [3.82, 9.0, 9.52], [10.64, 3.71, 10.41], [1.22, 6.92, 0.21], [1.27, 1.88, 0.99], [1.84, 3.12, 9.72], [3.24, 5.62, 4.49], [5.48, 1.91, 4.16], [4.97, 8.28, 2.45], [9.58, 6.37, 0.35], [1.44, 11.05, 7.89], [0.5, 8.11, 5.24]], "Si": [[3.98, 1.2, 4.16], [9.23, 0.76, 9.21], [1.27, 6.57, 7.97]], "Ta": [[2.63, 1.08, 7.2], [11.1, 6.81, 1.64], [4.53, 10.81, 9.9], [4.61, 5.06, 0.41], [2.44, 4.11, 5.34], [9.13, 4.87, 10.48], [8.83, 4.74, 6.69], [5.37, 5.46, 5.75], [6.96, 10.0, 7.2], [0.33, 3.41, 8.45], [4.51, 7.08, 9.07], [10.2, 0.82, 3.49], [6.83, 2.11, 0.26], [1.99, 7.23, 4.62], [2.12, 0.12, 1.49], [5.1, 8.86, 4.27], [1.29, 3.57, 0.36], [10.2, 4.33, 3.39], [9.95, 8.32, 6.24], [8.58, 8.8, 2.81], [6.79, 0.55, 3.72], [5.8, 8.21, 0.72]], "Ti": [[2.36, 8.27, 10.95], [0.21, 9.78, 8.59], [8.72, 1.33, 6.15], [7.13, 5.47, 2.81]]}}, "density": {"method": "The volume that VASP's r²SCAN+rVV10 gave after the learned potential's quench.", "known_error": "It was 4% from the measured density (root mean square) in 45 oxide glasses and dense films.", "g_per_cm3": 6.45}, "thermal_conductivity": {"method": "Calculated by the harmonic theory of Allen and Feldman, in r²SCAN+rVV10 without spin, by our plane-wave PAW DFT code. That relaxed the cell's atoms again at its volume, to 0.003 eV/Å, and found its force constants by perturbation theory, at 500 eV and Γ. They were interpolated to 4×4×4 wavevectors, with the long-ranged forces of the Born charges. A mode's diffusivity sums its couplings to the others by the heat flux, and we gave that sum's delta function a Gaussian's standard deviation of 1.1 meV, which is four spacings of the lower half of the modes. The modes have Bose–Einstein statistics, and the structure is frozen at every temperature. Anharmonicity, the long free paths of sound waves, any electrons' heat and a film's interfaces are left out.", "known_error": "It usually reads low, and it failed its check on films. For about 55 bulk oxide glasses at room temperature, it gave a median 0.8 of the measured value, and 0.65 to 1.1 for eight in ten. About a quarter of those were measured as diffusivities, which we multiplied by our own heat capacities. For 19 oxide and nitride films the median was 0.8 too, but that range was 0.5 to 1.6, and it predicted the changes between one laboratory's films no better than assuming none. In–Zn and In–Ga–Zn oxides read 0.45 to 0.75, and no oxide of Hf or Zr could be checked. Other temperatures are nearly unchecked, and the cold values can be much lower still, as Si₃N₄'s was at 100 K.", "at_300_k_w_per_m_k": 0.656, "along_x_y_and_z_at_300_k_w_per_m_k": [0.694, 0.606, 0.669], "by_temperature_w_per_m_k": {"100 K": 0.355, "150 K": 0.472, "200 K": 0.552, "250 K": 0.612, "300 K": 0.656, "400 K": 0.716, "500 K": 0.753, "600 K": 0.776}}, "dielectric_response": {"method": "Perturbation theory in r²SCAN+rVV10 by our DFT code, on a shifted 2×2×2 mesh, with the ions' part from the harmonic modes at Γ. One soft mode can dominate that part in a cell.", "known_error": "These weren't themselves checked against measurements. In 356 oxide cells both constants were a median 2% above those of a method in VASP, whose static constant erred by about 25% against measured oxides. That one was 1.6 to 1.8 times too high for five of nine films with much La or Zr, and only 0.4 to 0.6 of the four highest measured constants, those of Nb₂O₅, SrTa₂O₆, LaLuO₃ and a bismuth borate.", "electronic_dielectric_constant": 4.1, "static_dielectric_constant": 17.6, "mean_born_charges_e": {"O": -2.47, "Si": 4.33, "Ta": 6.29, "Ti": 4.81}}, "run_times": ["r²SCAN+rVV10 relaxation, perturbation theory with a field and Allen–Feldman sums in our DFT code (98 atoms): 703 s on 16 vCPUs (AMD EPYC)."]}